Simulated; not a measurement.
{"fragment": "NiCl2", "formula": "NiCl2", "covered_by": "N(CH3)2*, 4 in the cell, or 3.8 a nm²", "face": "δ-Ni₂Si(100)", "about": "Part of a network of reactions for the thermal atomic layer deposition of Ni2Si on itself. The slab was cut from the crystal at rev-vdW-DF2's lattice (a = 5.016, b = 3.715, c = 7.040 Å), and is 6.9 Å thick, with its lowest 44% of atoms held and Ni outermost. In rev-vdW-DF2 it had the lowest surface energy, by only 1 to 3%, of 57 endings of 9 low-index faces that aren't polar, each in its smallest cell, at chemical potentials midway between those of the film's equilibria with its two neighbouring solids. In rev-vdW-DF2's tests of this slab with Cl, CO and an adatom, a finer k-mesh than the energies' moved an energy of adsorption by up to 0.007 eV (0.5%), a wider cell (where the site was the same) by 0.009 eV (0.7%), and more held layers by 0.07 eV (5.0%), where the percentages are of those energies' mean size. The film is taken to be this form of the crystal, though it may grow in another, or be amorphous.", "method": "Plane-wave PAW DFT in our DFT code. rev-vdW-DF2 made the structures and vibrations, from starts that learned potentials proposed, and r²SCAN+rVV10, optB88-vdW and RPBE are single points on those structures. optB88-vdW is close kin to rev-vdW-DF2, so their agreement shows little. RPBE has no dispersion, so it binds large fragments too weakly, to the slab and to each other. A star marks what is adsorbed. Energies are electronic, with no zero-point energy unless they say so. PET-MAD ran with D3 dispersion. The slab is Ni48Si24, with its lowest 32 atoms held, in a cell of 1.05 nm² by 25 Å, with a dipole correction. Its k-mesh is 2×2 shifted for structures and 3×3 for energies, which are extrapolated from a Gaussian smearing of 0.2 eV. Each energy had a search for lower electronic states. rev-vdW-DF2's also tested for a magnet, and the other methods have spin only where it found one. In a bond or a structure the slab's atoms are marked (s) and the layer's (l), and z is from the slab's highest atom under the layer alone. Atoms count as bonded within 1.22 times the sum of their covalent radii plus 0.1 Å, and hollows of different stacking aren't told apart. Wavenumbers are with the slab held still, so by the reduced mass the stretch of a bond to one of its atoms is too low, by up to about half where that atom is much the lighter. The layer is held still too, so the stretch of a heavy atom's bond to one of its light atoms can be several times too low. The layer's copies are spectators, and whatever the equation names is added to them. Every structure has that same count, which stay whole on the slab but are arranged anew, and its energy is taken against the layer alone, as its own search arranged it, which needn't be the lowest way. What is added can squeeze the spectators into the rest of a small cell, which can cost more than on a wide face at this coverage. Only a metal atom that is added, bare or in a complex, may bond to spectators, and not if one of its ligands is their like. Any other bond to one counts as another species, and so as another step. Whether such a layer would form, or last at a process's temperature, isn't tested here.", "the_layer_alone_in_rev-vdW-DF2": {"copies_by_their_bonds": {"N to 1 Ni and 1 Si": 2, "N to 2 Ni": 2}}, "known_errors": ["Against 9 binding energies of H, O and small molecules on Ru, Rh and Ir, derived from measurements, the mean absolute error was 0.33 eV (29% of the mean size) in rev-vdW-DF2, 0.49 (43%) in r²SCAN+rVV10, 0.33 (29%) in optB88-vdW and 0.29 (25%) in RPBE. In rev-vdW-DF2, all of them were too strong. RPBE's error is mostly that of NH₃ and two alkanes, which it binds too weakly or not at all. In rev-vdW-DF2, 7 differences between them of over 0.2 eV (0.61 on average) were 25% off, and 100% had the right sign. So rev-vdW-DF2 missed our pass mark (0.2 eV and 25%, with differences under 50% off and 85% right in sign). Trends between faces are barely tested. No measured case had a halogen, a precursor or a large ligand, or was on Mo or a compound.", "In all 26 whole reactions that were checked against tabulated enthalpies (of metal halides, carbonyls and RuO₄), all four methods put the way from the gaseous precursor to the film too far uphill, by a mean 1.6 to 1.9 eV a molecule (47% to 57% of the mean size). Their spread doesn't show this error, and how it's shared among the steps is unknown.", "That check is of clean faces. Among spectators only two values were checked, water's binding among O on Ru and CO's barrier to burning among O on Rh (with 0.44 of a layer, against the measured 0.5), and the mean absolute error was 0.18 eV (20% of the mean size) in rev-vdW-DF2, 0.33 (37%) in r²SCAN+rVV10, 0.18 (21%) in optB88-vdW and 0.27 (30%) in RPBE. These are too few for a pass.", "A lower arrangement may exist. A fragment that is no step's reactant has seldom had such a start.", "Of 161 random states and tops on covered faces, a search twice as long from another seed found one lower by over 0.1 eV for 29 (18%), by 1.12 eV at most, and only a higher one for 25. It found one for 1 of the 2 that had none.", "In 14 random cases with no spin in the narrower cells, VASP's r²SCAN+rVV10 gave the saddles' heights over their two ends within 0.008 eV of this program's on average (1.0% of their mean size), and 0.04 eV at worst."], "search": "The learned potential PET-MAD relaxed 56 starts, and then 32 changes to the lowest. The starts brought the free molecule down onto the layer or into a hole in it, or took its poses from the clean face, so a lower form may lie behind a barrier. Some were set aside, as it broke up (1 start). Another learned potential relaxed the lowest again. DFT relaxed 5 of the proposed structures.", "reaction": "NiCl2(g) → NiCl2*", "its_energy_eV": {"covered": {"rev-vdW-DF2": -3.13, "r²SCAN+rVV10": -3.11, "optB88-vdW": -3.28, "RPBE": -1.1, "range": "2.18 eV, 82% of their mean size (0.17 eV without RPBE)", "signs": "agree"}, "clean": {"rev-vdW-DF2": -3.88, "r²SCAN+rVV10": -3.69, "optB88-vdW": -3.79, "RPBE": -2.74}}, "rise_from_the_clean_face_eV": {"rev-vdW-DF2": 0.76, "r²SCAN+rVV10": 0.58, "optB88-vdW": 0.51, "RPBE": 1.65, "range": "1.14 eV, 130% of their mean size (0.25 eV without RPBE)", "signs": "agree"}, "entrance": "PET-MAD pressed the molecule through the layer onto the slab and lifted it off in several ways, and DFT relaxed only the highest point of the lowest one or two, with the height of its centre held and springs that keep its bonds from stretching far, which can raise it. A point whose layer then moved by over 0.8 Å is passed over, so the easiest way in may be lower. It lay 4.9 Å from the slab, and at -0.80 eV against the free molecule in rev-vdW-DF2. So no clear barrier over the gas was seen, but the potential may hide one further in. The layer moved by up to 0.3 Å in that relaxation, so a point further in may lie higher.", "in_rev-vdW-DF2": {"bonded": "Ni to 2 Ni and 2 Si; Cl to 1 Ni; Cl to 2 Ni", "bonded_on_the_clean_face": "Ni to 2 Ni and 2 Si; Cl to 1 Ni; Cl to 2 Ni", "bonds_to_the_slab_Å": {"Ni1–Si(s)": [2.27, 2.32], "Ni1–Ni(s)": [2.49, 2.58], "Cl2–Ni(s)": [2.37], "Cl3–Ni(s)": [2.47, 2.49]}, "own_bonds_Å": {"Ni1–Cl2": 2.31, "Ni1–Cl3": 2.33}, "bader_charge_e": -0.94, "bader_charges_e": {"Ni1": 0.16, "Cl2": -0.56, "Cl3": -0.55}, "work_function_eV": {"the_layer_alone": 3.63, "with_it": 3.91}, "wavenumbers_cm-1": "84 124 129 144 144 166 182 207 254", "to_the_nearest_spectators_Å": ["Cl2–H(l) 2.45", "Cl2–H(l) 2.63", "Cl2–H(l) 2.77"], "structure_Å": "Ni1 0.00 0.00 0.49; Cl2 0.13 -1.86 1.85; Cl3 1.09 1.65 1.73; Ni(s) -0.69 -0.77 -1.88; Ni(s) 0.96 1.18 -1.48; Si(s) 1.54 -1.03 -0.82; Si(s) -1.28 1.42 -0.82; Ni(s) -0.10 -2.71 -0.34; Ni(s) 2.79 0.81 0.15; Ni(s) -0.09 3.19 0.17; H(l) 2.21 -3.10 1.47; H(l) -2.13 -1.30 3.07; H(l) 0.37 -4.62 2.06"}, "doubts": ["Some of these results are doubtful; see the notes after them."], "notes_on_the_results": {"doubts": ["NiCl2*, with the layer, moves an atom of the slab by about 0.8 Å, so it doesn't simply lie on the face as that was cut."]}, "run_times": ["a search for a fragment's layers with the learned potential PET-MAD (144 atoms): 4,009 s on 16 vCPUs (AMD EPYC).", "anneals by molecular dynamics, and relaxations with a learned potential, and not DFT (108 atoms): 67 s on one shared H100.", "relaxations with a learned potential, and not DFT, 2 runs (108 to 111 atoms): 1 to 2 s each on one shared H100.", "rev-vdW-DF2 relaxation of a slab in our DFT code, 10 runs (108 to 111 atoms): 84 to 951 s each on 16 vCPUs (AMD EPYC, Intel Xeon).", "rev-vdW-DF2 single point on a slab in our DFT code, with a search for lower electronic states, 4 runs (108 to 111 atoms): 29 to 826 s each on 16 vCPUs (AMD EPYC, Intel Xeon).", "a search for a fragment's poses with the learned potential PET-MAD (75 atoms): 474 s on 16 vCPUs (AMD EPYC).", "a search for a fragment's poses among spectators with the learned potential PET-MAD (111 atoms): 1,032 s on 16 vCPUs (Intel Xeon).", "r²SCAN+rVV10 single point on a slab in our DFT code, with a search for lower electronic states, 2 runs (108 to 111 atoms): 118 to 175 s each on 16 vCPUs (AMD EPYC).", "optB88-vdW single point on a slab in our DFT code, with a search for lower electronic states, 2 runs (108 to 111 atoms): 49 to 98 s each on 16 vCPUs (AMD EPYC, Intel Xeon).", "RPBE single point on a slab in our DFT code, with a search for lower electronic states, 2 runs (108 to 111 atoms): 42 to 59 s each on 16 vCPUs (AMD EPYC, Intel Xeon).", "rev-vdW-DF2 force constants of an adsorbate by finite differences in our DFT code (111 atoms): 264 s on 16 vCPUs (AMD EPYC).", "rev-vdW-DF2 relaxation with a molecule's height held in our DFT code, with the learned potential PET-MAD choosing the steps, 2 runs (111 atoms): 208 to 538 s each on 16 vCPUs (AMD EPYC).", "rev-vdW-DF2 single point on a slab in our DFT code, with a search for lower electronic states (111 atoms): 311 s on 32 vCPUs (AMD EPYC).", "r²SCAN+rVV10 single point on a slab in our DFT code, with a search for lower electronic states (111 atoms): 2,186 s on 32 vCPUs (AMD EPYC).", "optB88-vdW single point on a slab in our DFT code, with a search for lower electronic states (111 atoms): 309 s on 32 vCPUs (AMD EPYC).", "RPBE single point on a slab in our DFT code, with a search for lower electronic states (111 atoms): 237 s on 32 vCPUs (AMD EPYC)."]}